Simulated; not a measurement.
{"series": "on α-cristobalite SiO₂(101) with 4.9 single silanols per nm²: first Hf(NEt₂)₄ binds at O–H and loses NEt₂ as HNEt₂; and in this step H₂O replaces the grafted group's NEt₂ with OH, releasing HNEt₂, with or without a helper, whose own adsorption counts in energies from the gas", "what_changes": "the helping molecule", "about": "These values are gathered from the members' own records, and the series may have further members that aren't given here. A pair of members is compared in the methods that have both. The methods disagree on it if two put it in opposite orders, each by more than any stated margin, and it's otherwise too close to tell if one is within that margin. Signs are counted likewise. A percentage is null where the mean size is within the margin. Agreement between methods doesn't show that they're right.", "quantities": [{"quantity": "the barrier from the lowest earlier minimum on the surface to the saddle, in eV", "methods_and_checks": ["Plane-wave PAW DFT on slabs in the DFT code, with no zero-point terms. A learned potential proposed the structures, r²SCAN+rVV10 converged them, and any other method is a single point on those. This sort of step missed our check against measurements. Against 4 measured apparent activation energies, of silanes with silica's OH and of water with Al–CH₃, with zero-point terms added, r²SCAN+rVV10 was off by 0.27 eV on average (31% of their mean size), and too low in 2. On the same structures the error was 0.26 eV (30%) in HSE06-D3(BJ), 0.28 eV (33%) in rev-vdW-DF2, 0.48 eV (56%) in RPBE. Of 5 differences over 0.3 eV between those cases, r²SCAN+rVV10 had the right sign in 3, and was off by 0.45 eV (55%) on average. One reference was measured in supercritical CO₂, and one is our slope through two measured rates. No barrier of a metal precursor, or on a nitride, was checked. As a rough test of energies, one molecule's ligand exchanges in r²SCAN+rVV10 released this share of a whole cycle's measured heat, which includes the film's condensation: 72% for Al₂O₃. RPBE has no dispersion term, so can put a state that dispersion binds, as it does a large adsorbed molecule, far too high. The methods' agreement is therefore also counted without it."], "members": [{"member": "none", "note": "Its own record lists a doubt.", "r²SCAN+rVV10": 0.59, "HSE06-D3(BJ)": 0.59, "rev-vdW-DF2": 0.6, "RPBE": 0.38, "ωB97M-V": 0.59}, {"member": "one H₂O from the gas, which passes the proton on", "note": "Its own record lists a doubt.", "r²SCAN+rVV10": 0.37, "HSE06-D3(BJ)": 0.49, "rev-vdW-DF2": 0.43, "RPBE": 0.56, "ωB97M-V": 0.43}], "agreement": {"margin": 0.03, "all methods but RPBE": {"on_each_member's_sign": {"agree": 2, "disagree": 0}, "on_each_pair's_order": {"agree": 1, "disagree": 0}}, "all methods": {"on_each_member's_sign": {"agree": 2, "disagree": 0}, "on_each_pair's_order": {"agree": 0, "disagree": 1}}, "HSE06-D3(BJ) against r²SCAN+rVV10": {"on_each_member's_sign": {"agree": 2, "disagree": 0}, "on_each_pair's_order": {"agree": 1, "disagree": 0}, "mean_difference": 0.06, "mean_absolute_difference_as_percent_of_the_mean_size": 12.5, "mean_absolute_difference_in_changes_between_members_as_percent_of_their_mean_size": 54.5}, "rev-vdW-DF2 against r²SCAN+rVV10": {"on_each_member's_sign": {"agree": 2, "disagree": 0}, "on_each_pair's_order": {"agree": 1, "disagree": 0}, "mean_difference": 0.035, "mean_absolute_difference_as_percent_of_the_mean_size": 7.3, "mean_absolute_difference_in_changes_between_members_as_percent_of_their_mean_size": 22.7}, "ωB97M-V against r²SCAN+rVV10": {"on_each_member's_sign": {"agree": 2, "disagree": 0}, "on_each_pair's_order": {"agree": 1, "disagree": 0}, "mean_difference": 0.03, "mean_absolute_difference_as_percent_of_the_mean_size": 6.2, "mean_absolute_difference_in_changes_between_members_as_percent_of_their_mean_size": 27.3}, "RPBE against r²SCAN+rVV10": {"on_each_member's_sign": {"agree": 2, "disagree": 0}, "on_each_pair's_order": {"agree": 0, "disagree": 1}, "mean_difference": -0.01, "mean_absolute_difference_as_percent_of_the_mean_size": 41.7, "mean_absolute_difference_in_changes_between_members_as_percent_of_their_mean_size": 181.8}}}, {"quantity": "the largest rise on the whole way from the reactants to the products, any desorption included, in eV", "methods_and_checks": ["Plane-wave PAW DFT on slabs in the DFT code, with no zero-point terms. A learned potential proposed the structures, r²SCAN+rVV10 converged them, and any other method is a single point on those. This sort of step missed our check against measurements. Against 4 measured apparent activation energies, of silanes with silica's OH and of water with Al–CH₃, with zero-point terms added, r²SCAN+rVV10 was off by 0.27 eV on average (31% of their mean size), and too low in 2. On the same structures the error was 0.26 eV (30%) in HSE06-D3(BJ), 0.28 eV (33%) in rev-vdW-DF2, 0.48 eV (56%) in RPBE. Of 5 differences over 0.3 eV between those cases, r²SCAN+rVV10 had the right sign in 3, and was off by 0.45 eV (55%) on average. One reference was measured in supercritical CO₂, and one is our slope through two measured rates. No barrier of a metal precursor, or on a nitride, was checked. As a rough test of energies, one molecule's ligand exchanges in r²SCAN+rVV10 released this share of a whole cycle's measured heat, which includes the film's condensation: 72% for Al₂O₃. RPBE has no dispersion term, so can put a state that dispersion binds, as it does a large adsorbed molecule, far too high. The methods' agreement is therefore also counted without it."], "members": [{"member": "none", "note": "Its own record lists a doubt.", "r²SCAN+rVV10": 0.73, "HSE06-D3(BJ)": 0.64, "rev-vdW-DF2": 0.65, "RPBE": 0.38, "ωB97M-V": 0.8}, {"member": "one H₂O from the gas, which passes the proton on", "note": "Its own record lists a doubt.", "r²SCAN+rVV10": 1.15, "HSE06-D3(BJ)": 1.01, "rev-vdW-DF2": 0.96, "RPBE": 0.56, "ωB97M-V": 1.14}], "agreement": {"margin": 0.03, "all methods but RPBE": {"on_each_member's_sign": {"agree": 2, "disagree": 0}, "on_each_pair's_order": {"agree": 1, "disagree": 0}}, "all methods": {"on_each_member's_sign": {"agree": 2, "disagree": 0}, "on_each_pair's_order": {"agree": 1, "disagree": 0}}, "HSE06-D3(BJ) against r²SCAN+rVV10": {"on_each_member's_sign": {"agree": 2, "disagree": 0}, "on_each_pair's_order": {"agree": 1, "disagree": 0}, "mean_difference": -0.115, "mean_absolute_difference_as_percent_of_the_mean_size": 12.2, "mean_absolute_difference_in_changes_between_members_as_percent_of_their_mean_size": 11.9}, "rev-vdW-DF2 against r²SCAN+rVV10": {"on_each_member's_sign": {"agree": 2, "disagree": 0}, "on_each_pair's_order": {"agree": 1, "disagree": 0}, "mean_difference": -0.135, "mean_absolute_difference_as_percent_of_the_mean_size": 14.4, "mean_absolute_difference_in_changes_between_members_as_percent_of_their_mean_size": 26.2}, "ωB97M-V against r²SCAN+rVV10": {"on_each_member's_sign": {"agree": 2, "disagree": 0}, "on_each_pair's_order": {"agree": 1, "disagree": 0}, "mean_difference": 0.03, "mean_absolute_difference_as_percent_of_the_mean_size": 4.3, "mean_absolute_difference_in_changes_between_members_as_percent_of_their_mean_size": 19.0}, "RPBE against r²SCAN+rVV10": {"on_each_member's_sign": {"agree": 2, "disagree": 0}, "on_each_pair's_order": {"agree": 1, "disagree": 0}, "mean_difference": -0.47, "mean_absolute_difference_as_percent_of_the_mean_size": 50.0, "mean_absolute_difference_in_changes_between_members_as_percent_of_their_mean_size": 57.1}}}, {"quantity": "the saddle's energy from the gas, in eV", "methods_and_checks": ["Plane-wave PAW DFT on slabs in the DFT code, with no zero-point terms. A learned potential proposed the structures, r²SCAN+rVV10 converged them, and any other method is a single point on those. This sort of step missed our check against measurements. Against 4 measured apparent activation energies, of silanes with silica's OH and of water with Al–CH₃, with zero-point terms added, r²SCAN+rVV10 was off by 0.27 eV on average (31% of their mean size), and too low in 2. On the same structures the error was 0.26 eV (30%) in HSE06-D3(BJ), 0.28 eV (33%) in rev-vdW-DF2, 0.48 eV (56%) in RPBE. Of 5 differences over 0.3 eV between those cases, r²SCAN+rVV10 had the right sign in 3, and was off by 0.45 eV (55%) on average. One reference was measured in supercritical CO₂, and one is our slope through two measured rates. No barrier of a metal precursor, or on a nitride, was checked. As a rough test of energies, one molecule's ligand exchanges in r²SCAN+rVV10 released this share of a whole cycle's measured heat, which includes the film's condensation: 72% for Al₂O₃. RPBE has no dispersion term, so can put a state that dispersion binds, as it does a large adsorbed molecule, far too high. The methods' agreement is therefore also counted without it."], "members": [{"member": "none", "note": "Its own record lists a doubt.", "r²SCAN+rVV10": -0.25, "HSE06-D3(BJ)": -0.22, "rev-vdW-DF2": -0.19, "RPBE": 0.0, "ωB97M-V": -0.15}, {"member": "one H₂O from the gas, which passes the proton on", "note": "Its own record lists a doubt.", "r²SCAN+rVV10": -0.79, "HSE06-D3(BJ)": -0.64, "rev-vdW-DF2": -0.67, "RPBE": -0.07, "ωB97M-V": -0.6}], "agreement": {"margin": 0.03, "all methods but RPBE": {"on_each_member's_sign": {"agree": 2, "disagree": 0}, "on_each_pair's_order": {"agree": 1, "disagree": 0}}, "all methods": {"on_each_member's_sign": {"agree": 1, "disagree": 0, "too_close_to_tell": 1}, "on_each_pair's_order": {"agree": 1, "disagree": 0}}, "HSE06-D3(BJ) against r²SCAN+rVV10": {"on_each_member's_sign": {"agree": 2, "disagree": 0}, "on_each_pair's_order": {"agree": 1, "disagree": 0}, "mean_difference": 0.09, "mean_absolute_difference_as_percent_of_the_mean_size": 17.3, "mean_absolute_difference_in_changes_between_members_as_percent_of_their_mean_size": 22.2}, "rev-vdW-DF2 against r²SCAN+rVV10": {"on_each_member's_sign": {"agree": 2, "disagree": 0}, "on_each_pair's_order": {"agree": 1, "disagree": 0}, "mean_difference": 0.09, "mean_absolute_difference_as_percent_of_the_mean_size": 17.3, "mean_absolute_difference_in_changes_between_members_as_percent_of_their_mean_size": 11.1}, "ωB97M-V against r²SCAN+rVV10": {"on_each_member's_sign": {"agree": 2, "disagree": 0}, "on_each_pair's_order": {"agree": 1, "disagree": 0}, "mean_difference": 0.145, "mean_absolute_difference_as_percent_of_the_mean_size": 27.9, "mean_absolute_difference_in_changes_between_members_as_percent_of_their_mean_size": 16.7}, "RPBE against r²SCAN+rVV10": {"on_each_member's_sign": {"agree": 1, "disagree": 0, "too_close_to_tell": 1}, "on_each_pair's_order": {"agree": 1, "disagree": 0}, "mean_difference": 0.485, "mean_absolute_difference_as_percent_of_the_mean_size": 93.3, "mean_absolute_difference_in_changes_between_members_as_percent_of_their_mean_size": 87.0}}}, {"quantity": "the adsorption energy, in eV", "methods_and_checks": ["Plane-wave PAW DFT on slabs in the DFT code, with no zero-point terms. A learned potential proposed the structures, r²SCAN+rVV10 converged them, and any other method is a single point on those. This sort of step missed our check against measurements. Against 4 measured apparent activation energies, of silanes with silica's OH and of water with Al–CH₃, with zero-point terms added, r²SCAN+rVV10 was off by 0.27 eV on average (31% of their mean size), and too low in 2. On the same structures the error was 0.26 eV (30%) in HSE06-D3(BJ), 0.28 eV (33%) in rev-vdW-DF2, 0.48 eV (56%) in RPBE. Of 5 differences over 0.3 eV between those cases, r²SCAN+rVV10 had the right sign in 3, and was off by 0.45 eV (55%) on average. One reference was measured in supercritical CO₂, and one is our slope through two measured rates. No barrier of a metal precursor, or on a nitride, was checked. As a rough test of energies, one molecule's ligand exchanges in r²SCAN+rVV10 released this share of a whole cycle's measured heat, which includes the film's condensation: 72% for Al₂O₃. RPBE has no dispersion term, so can put a state that dispersion binds, as it does a large adsorbed molecule, far too high. The methods' agreement is therefore also counted without it."], "members": [{"member": "none", "note": "Its own record lists a doubt.", "r²SCAN+rVV10": -0.84, "HSE06-D3(BJ)": -0.81, "rev-vdW-DF2": -0.79, "RPBE": -0.39, "ωB97M-V": -0.74}, {"member": "one H₂O from the gas, which passes the proton on", "note": "Its own record lists a doubt.", "r²SCAN+rVV10": -1.16, "HSE06-D3(BJ)": -1.13, "rev-vdW-DF2": -1.1, "RPBE": -0.63, "ωB97M-V": -1.03}], "agreement": {"margin": 0.03, "all methods but RPBE": {"on_each_member's_sign": {"agree": 2, "disagree": 0}, "on_each_pair's_order": {"agree": 1, "disagree": 0}}, "all methods": {"on_each_member's_sign": {"agree": 2, "disagree": 0}, "on_each_pair's_order": {"agree": 1, "disagree": 0}}, "HSE06-D3(BJ) against r²SCAN+rVV10": {"on_each_member's_sign": {"agree": 2, "disagree": 0}, "on_each_pair's_order": {"agree": 1, "disagree": 0}, "mean_difference": 0.03, "mean_absolute_difference_as_percent_of_the_mean_size": 3.0, "mean_absolute_difference_in_changes_between_members_as_percent_of_their_mean_size": 0.0}, "rev-vdW-DF2 against r²SCAN+rVV10": {"on_each_member's_sign": {"agree": 2, "disagree": 0}, "on_each_pair's_order": {"agree": 1, "disagree": 0}, "mean_difference": 0.055, "mean_absolute_difference_as_percent_of_the_mean_size": 5.5, "mean_absolute_difference_in_changes_between_members_as_percent_of_their_mean_size": 3.1}, "ωB97M-V against r²SCAN+rVV10": {"on_each_member's_sign": {"agree": 2, "disagree": 0}, "on_each_pair's_order": {"agree": 1, "disagree": 0}, "mean_difference": 0.115, "mean_absolute_difference_as_percent_of_the_mean_size": 11.5, "mean_absolute_difference_in_changes_between_members_as_percent_of_their_mean_size": 9.4}, "RPBE against r²SCAN+rVV10": {"on_each_member's_sign": {"agree": 2, "disagree": 0}, "on_each_pair's_order": {"agree": 1, "disagree": 0}, "mean_difference": 0.49, "mean_absolute_difference_as_percent_of_the_mean_size": 49.0, "mean_absolute_difference_in_changes_between_members_as_percent_of_their_mean_size": 25.0}}}, {"quantity": "the reaction energy, in eV", "methods_and_checks": ["Plane-wave PAW DFT on slabs in the DFT code, with no zero-point terms. A learned potential proposed the structures, r²SCAN+rVV10 converged them, and any other method is a single point on those. This sort of step missed our check against measurements. Against 4 measured apparent activation energies, of silanes with silica's OH and of water with Al–CH₃, with zero-point terms added, r²SCAN+rVV10 was off by 0.27 eV on average (31% of their mean size), and too low in 2. On the same structures the error was 0.26 eV (30%) in HSE06-D3(BJ), 0.28 eV (33%) in rev-vdW-DF2, 0.48 eV (56%) in RPBE. Of 5 differences over 0.3 eV between those cases, r²SCAN+rVV10 had the right sign in 3, and was off by 0.45 eV (55%) on average. One reference was measured in supercritical CO₂, and one is our slope through two measured rates. No barrier of a metal precursor, or on a nitride, was checked. As a rough test of energies, one molecule's ligand exchanges in r²SCAN+rVV10 released this share of a whole cycle's measured heat, which includes the film's condensation: 72% for Al₂O₃. RPBE has no dispersion term, so can put a state that dispersion binds, as it does a large adsorbed molecule, far too high. The methods' agreement is therefore also counted without it."], "members": [{"member": "none", "note": "Its own record lists a doubt.", "r²SCAN+rVV10": -0.59, "HSE06-D3(BJ)": -0.57, "rev-vdW-DF2": -0.58, "RPBE": -1.47, "ωB97M-V": -0.52}, {"member": "one H₂O from the gas, which passes the proton on", "note": "Its own record lists a doubt.", "r²SCAN+rVV10": -0.59, "HSE06-D3(BJ)": -0.56, "rev-vdW-DF2": -0.57, "RPBE": -1.46, "ωB97M-V": -0.51}], "agreement": {"margin": 0.03, "all methods but RPBE": {"on_each_member's_sign": {"agree": 2, "disagree": 0}, "on_each_pair's_order": {"agree": 0, "disagree": 0, "too_close_to_tell": 1}}, "all methods": {"on_each_member's_sign": {"agree": 2, "disagree": 0}, "on_each_pair's_order": {"agree": 0, "disagree": 0, "too_close_to_tell": 1}}, "HSE06-D3(BJ) against r²SCAN+rVV10": {"on_each_member's_sign": {"agree": 2, "disagree": 0}, "on_each_pair's_order": {"agree": 0, "disagree": 0, "too_close_to_tell": 1}, "mean_difference": 0.025, "mean_absolute_difference_as_percent_of_the_mean_size": 4.2, "mean_absolute_difference_in_changes_between_members_as_percent_of_their_mean_size": null}, "rev-vdW-DF2 against r²SCAN+rVV10": {"on_each_member's_sign": {"agree": 2, "disagree": 0}, "on_each_pair's_order": {"agree": 0, "disagree": 0, "too_close_to_tell": 1}, "mean_difference": 0.015, "mean_absolute_difference_as_percent_of_the_mean_size": 2.5, "mean_absolute_difference_in_changes_between_members_as_percent_of_their_mean_size": null}, "ωB97M-V against r²SCAN+rVV10": {"on_each_member's_sign": {"agree": 2, "disagree": 0}, "on_each_pair's_order": {"agree": 0, "disagree": 0, "too_close_to_tell": 1}, "mean_difference": 0.075, "mean_absolute_difference_as_percent_of_the_mean_size": 12.7, "mean_absolute_difference_in_changes_between_members_as_percent_of_their_mean_size": null}, "RPBE against r²SCAN+rVV10": {"on_each_member's_sign": {"agree": 2, "disagree": 0}, "on_each_pair's_order": {"agree": 0, "disagree": 0, "too_close_to_tell": 1}, "mean_difference": -0.875, "mean_absolute_difference_as_percent_of_the_mean_size": 148.3, "mean_absolute_difference_in_changes_between_members_as_percent_of_their_mean_size": null}}}]}